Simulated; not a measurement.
{"formula": "Co2C", "space_group": "Pnnm", "property": "altermagnetism and spin splitting", "method": {"name": "r²SCAN", "program": "dft", "known_error": "Its classing of a given order agreed with a second analysis for all 137 antiferromagnets in our tests, so it is as sure as the calculated order and structure."}, "notes": ["The remaining notes are on the crystal's structure and ground state.", "r²SCAN puts the magnetic metals Cr, Fe and Co too low in energy beside many of their compounds, so one that has been made can seem unstable, most of all where that element is among its competing phases.", "r²SCAN can give a metal moments that are too large, or that the real one lacks, and can choose the wrong order."], "structure": {"cell": {"a": 4.293, "b": 4.41, "c": 2.855}, "sites": [["Co", "4g", 0.2591, 0.3469, 0], ["C", "2a", 0, 0, 0]], "relaxed_in": "r²SCAN", "starting_structure": "a measured one from the Crystallography Open Database"}, "values": {"is_altermagnet": false, "largest_spin_moment_within_a_sphere_μB": 0.69}, "ground_state": {"method": "r²SCAN", "program": "dft", "energy_above_hull_meV_per_atom": 251, "magnetic_order": "antiferromagnetic"}, "notes_on_the_results": {"notes": ["In the calculated order, spins are opposed in all of the Co–Co pairs at 2.47 Å and in all at 2.60 Å. The real crystal's pattern can be another.", "It isn't an altermagnet, since an inversion takes one spin's atoms to the other's, which makes the two spins' bands the same at every k-point. None of the orders that were searched is one."]}}